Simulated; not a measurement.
{"formula": "K2BaFeO4", "space_group": "I-4", "property": "Bader charges", "method": {"name": "r²SCAN+U (U = 2.5 eV on Fe), with Bader's analysis of the density", "program": "our DFT code", "known_error": "In our tests on over 100 crystals, our DFT code's and VASP's mean charges of an element differed by 0.01 e in the median, and by about 0.3 e at most, in perchlorates, where our DFT code's match a calculation with all the electrons."}, "notes": ["A Bader charge is not an oxidation state: in a salt it's usually smaller, and in an alloy it also counts how the atoms share the space.", "Our own script averages the atoms' charges, and gives any maximum of the density on a bond between two like atoms of a non-metal or metalloid to those atoms.", "The remaining notes are on the crystal's structure and ground state.", "In our tests on oxides, the gap in r²SCAN with a U missed measured ones by 0.5 eV on average, and was about as often too wide as too narrow.", "r²SCAN+U can choose the wrong magnetic order, or give one to a crystal that really has none."], "values": {"mean_charges_e": {"K": 0.83, "Ba": 1.54, "Fe": 1.76, "O": -1.24}, "mean_basin_volumes_Å3": {"K": 19.6, "Ba": 25.6, "Fe": 10.3, "O": 17.5}}, "structure": {"cell": {"a": 6.196, "c": 7.561}, "sites": [["K", "2a", 0, 0, 0], ["K", "2c", 0, 0.5, 0.25], ["Ba", "2b", 0, 0, 0.5], ["Fe", "2d", 0, 0.5, 0.75], ["O", "8g", 0.1897, 0.3035, 0.6679]], "relaxed_in": "r²SCAN+U (U = 2.5 eV on Fe)", "starting_structure": "a calculated one from the Alexandria database"}, "ground_state": {"method": "r²SCAN+U", "program": "our DFT code", "energy_above_hull_meV_per_atom": 63, "magnetic_order": "antiferromagnetic"}, "run_times": {"this_property": ["Our DFT code, r²SCAN+U single point with Bader charges (16 atoms, 180 k-points, spin-polarised): 1.8 min on 16 vCPUs (Intel Xeon)."]}}